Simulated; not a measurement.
{"fragment": "Rh(CH2CHCH)(CO)2", "formula": "RhC5H4O2", "face": "Rh(111)", "about": "Part of a network of reactions for the thermal atomic layer deposition of Rh on itself. The slab was cut from the crystal at rev-vdW-DF2's lattice (a = 3.811 Å), and is 6.6 Å thick, with its lowest 50% of atoms held. In rev-vdW-DF2's tests of this slab with Cl, CO and an adatom, a finer k-mesh than the energies' moved an energy of adsorption by up to 0.01 eV (0.6%), a wider cell (where the site was the same) by 0.04 eV (2.1%), and more held layers by 0.06 eV (3.0%), where the percentages are of those energies' mean size. The clean slab has no moment in rev-vdW-DF2, but r²SCAN+rVV10 has a magnetic state that is 3 meV an atom lower, which isn't used.", "method": "Plane-wave PAW DFT. rev-vdW-DF2 made the structures and vibrations, from starts that learned potentials proposed, and r²SCAN+rVV10, optB88-vdW and RPBE are single points on those structures. optB88-vdW is close kin to rev-vdW-DF2, so their agreement shows little, and RPBE has no dispersion, so it binds large fragments too weakly. A star marks what is adsorbed. Each fragment is alone in its cell on a clean face, where a film that grows is crowded and rough. Energies are electronic, with no zero-point energy unless they say so. The slab is Rh64, with its lowest 32 atoms held, in a cell of 1.01 nm² by 25 Å, with a dipole correction. Its k-mesh is 2×2 shifted for structures and 3×3 shifted for energies, which are extrapolated from a Gaussian smearing of 0.2 eV. Each energy had a search for lower electronic states. rev-vdW-DF2's also tested for a magnet, and the other methods have spin only where it found one. Free molecules and solids were relaxed in rev-vdW-DF2 too, in cells and meshes of their own, and each method has one cutoff for them and the slab. Atoms count as bonded within 1.22 times the sum of their covalent radii plus 0.1 Å, and hollows of different stacking aren't told apart. Wavenumbers are with the slab held still, so by the reduced mass the stretch of a bond to one of its atoms is too low, by up to about half where that atom is much the lighter.", "search": "The learned potential PET-MAD relaxed 112 starts, which were made by docking it at random sites. It then tried 96 changes to the lowest. Another learned potential relaxed 144 more starts. DFT relaxed 5 of the proposed structures.", "known_errors": ["Against 9 binding energies of H, O and small molecules on Ru, Rh and Ir, derived from measurements, the mean absolute error was 0.33 eV (29% of the mean size) in rev-vdW-DF2, 0.49 (43%) in r²SCAN+rVV10, 0.33 (29%) in optB88-vdW and 0.29 (25%) in RPBE. In rev-vdW-DF2, all of them were too strong. RPBE's error is mostly that of NH₃ and two alkanes, which it binds too weakly or not at all. In rev-vdW-DF2, 7 differences between them of over 0.2 eV (0.61 on average) were 25% off, and 100% had the right sign. So rev-vdW-DF2 missed our pass mark (0.2 eV and 25%, with differences under 50% off and 85% right in sign). Trends between faces are barely tested. No measured case had a halogen, a precursor or a large ligand, or was on Mo or a compound.", "In all 26 whole reactions that were checked against tabulated enthalpies (of metal halides, carbonyls and RuO₄), all four methods put the way from the gaseous precursor to the film too far uphill, by a mean 1.6 to 1.9 eV a molecule (47% to 57% of the mean size). Their spread doesn't show this error, and how it's shared among the steps is unknown.", "A random 75 early fragments were searched again, about three times as hard and from another seed. In rev-vdW-DF2 that found a state over 0.1 eV lower (3% of a mean formation energy) in 6 of them, by at most 0.8 eV. The larger ones among them had had about 50 to 65 starts on PET-MAD, where later ones have 112."], "first_starts_that_became_something_else_on_PET-MAD": {"Rh(CH2CHCH)(CO)* + CO*": 13, "Rh(CO)2* + CH2CHCH*": 3, "Rh(CH2CHCH)* + 2 CO*": 1, "Rh(CH2CHC)(CO)2* + H*": 1}, "formation_energy_eV": {"reaction": "Rh(solid) + 5 CH4(g) + 2 H2O(g) → Rh(CH2CHCH)(CO)2* + 10 H2(g)", "rev-vdW-DF2": 4.74, "r²SCAN+rVV10": 5.15, "optB88-vdW": 4.63, "RPBE": 6.73, "range": "2.10 eV, 40% of their mean size (0.52 eV without RPBE)", "signs": "agree"}, "in_rev-vdW-DF2": {"bonded": "Rh to 3 Rh; C to 1 Rh (×3); C to 3 Rh", "bonds_to_the_slab_Å": {"Rh1–Rh(s)": [2.64, 2.67, 2.79], "C2–Rh(s)": [2.08], "C4–Rh(s)": [2.22], "C6–Rh(s)": [2.14], "C11–Rh(s)": [2.01, 2.06, 2.08]}, "own_bonds_Å": {"Rh1–C2": 1.97, "C2–C4": 1.46, "C4–C6": 1.42, "Rh1–C9": 1.86, "C9–O10": 1.16, "Rh1–O12": 2.36, "C11–O12": 1.23}, "bader_charge_e": -0.35, "bader_charges_e": {"Rh1": 0.43, "C2": -0.19, "C4": -0.08, "C6": -0.09, "C9": 0.97, "O10": -1.1, "C11": 0.6, "O12": -1.07}, "work_function_eV": {"clean": 5.43, "with_it": 5.22}, "d_band_centre_of_the_bonded_atoms_when_clean_eV": -1.77, "largest_move_of_a_slab_atom_Å": 0.16, "wavenumbers_cm-1": "38 65 76 97 106 146 169 217 230 327 335 362 394 403 409 425 442 471 515 573 721 767 874 928 935 1014 1182 1194 1349 1426 1530 1989 2890 2942 3015 3101", "poses_and_their_eV_above_it_on_the_structures_mesh": [["Rh to 3 Rh; C to 1 Rh (×3); C to 3 Rh", 0.0], ["Rh to 3 Rh; C to 1 Rh (×4); C to 3 Rh", 0.01], ["Rh to 3 Rh; C to 1 Rh (×4); C to 3 Rh", 0.03], ["Rh to 3 Rh; C to 1 Rh (×3); C to 3 Rh; C to 2 Rh", 0.14], ["Rh to 3 Rh; C to 1 Rh (×2); C to 2 Rh; H to 1 Rh; C to 3 Rh", 0.32]], "structure_Å": "Rh1 0.00 0.00 2.25; C2 -1.92 -0.44 2.13; H3 -2.11 -1.39 2.68; C4 -3.05 0.48 2.17; H5 -4.02 0.02 2.39; C6 -2.98 1.90 2.24; H7 -3.88 2.44 2.55; H8 -2.04 2.39 2.50; C9 -0.13 1.23 3.63; O10 -0.18 2.06 4.43; C11 2.50 -0.20 1.35; O12 2.33 -0.12 2.56; Rh(s) -1.57 -0.97 0.15; Rh(s) 1.12 -0.98 0.03; Rh(s) -0.22 1.42 0.04; Rh(s) -2.97 1.41 0.15; Rh(s) 3.85 -0.97 0.08; Rh(s) 2.48 1.42 0.06"}, "notes_on_the_results": {"doubts": ["It has a ligand that touches its Rh only by another atom than the usual C, which is 2.67 Å away."]}, "run_times": ["a search for a fragment's poses with the learned potential PET-MAD (76 atoms): 836 s on 16 vCPUs (AMD EPYC).", "relaxations with a learned potential, and not DFT (76 atoms): 61 s on one shared H100.", "rev-vdW-DF2 relaxation of a slab, 6 runs (64 to 76 atoms): 27 to 245 s each on 16 vCPUs (AMD EPYC).", "rev-vdW-DF2 single point on a slab, with a search for lower electronic states, 4 runs (64 to 76 atoms): 18 to 524 s each on 16 vCPUs (AMD EPYC).", "r²SCAN+rVV10 single point on a slab, with a search for lower electronic states, 2 runs (64 to 76 atoms): 101 to 186 s each on 16 vCPUs (AMD EPYC).", "optB88-vdW single point on a slab, with a search for lower electronic states, 2 runs (64 to 76 atoms): 40 to 81 s each on 16 vCPUs (AMD EPYC).", "RPBE single point on a slab, with a search for lower electronic states, 2 runs (64 to 76 atoms): 29 to 54 s each on 16 vCPUs (AMD EPYC).", "rev-vdW-DF2 force constants of an adsorbate by finite differences in the DFT code, 2 runs (76 atoms): 598 to 671 s each on 16 vCPUs (AMD EPYC)."]}